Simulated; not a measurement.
{"step": "Ta(NH3)Cl* → TaCl* + NH3*", "face": "ε-TaN(10-11)", "about": "Part of a network of reactions for the thermal atomic layer deposition of TaN on itself. The slab was cut from the crystal at rev-vdW-DF2's lattice (a = 5.210, c = 2.913 Å), and is 9.2 Å thick, with its lowest 58% of atoms held and N outermost. In rev-vdW-DF2 it had the lowest surface energy of 12 endings with the film's own formula, of 4 low-index faces that aren't polar, each in its smallest cell. In rev-vdW-DF2's tests of this slab with Cl, CO and an adatom, a finer k-mesh than the energies' moved an energy of adsorption by up to 0.02 eV (0.7%), a wider cell (where the site was the same) by 0.006 eV (0.3%), and more held layers by 0.03 eV (1.1%), where the percentages are of those energies' mean size. Vibrations are taken on a rigid slab, so by the reduced mass the stretch of a bond to one of its N, other than H's, can be a quarter or more too low. The film is taken to be this form of the crystal, though it may grow in another, or be amorphous.", "method": "Plane-wave PAW DFT in our DFT code. rev-vdW-DF2 made the structures and vibrations, from starts that learned potentials proposed, and r²SCAN+rVV10, optB88-vdW and RPBE are single points on those structures. optB88-vdW is close kin to rev-vdW-DF2, so their agreement shows little, and RPBE has no dispersion, so it binds large fragments too weakly. A star marks what is adsorbed. Each fragment is alone in its cell on a clean face, where a film that grows is crowded and rough. Energies are electronic, with no zero-point energy unless they say so. The slab is Ta48N48, with its lowest 56 atoms held, in a cell of 1.12 nm² by 25 Å, with a dipole correction. Its k-mesh is 2×2 shifted for structures and 3×3 shifted for energies, which are extrapolated from a Gaussian smearing of 0.2 eV. Each energy had a search for lower electronic states. rev-vdW-DF2's also tested for a magnet, and the other methods have spin only where it found one. Wavenumbers are with the slab held still, so by the reduced mass the stretch of a bond to one of its atoms is too low, by up to about half where that atom is much the lighter. Reactants and products are each at their lowest found, and apart, from runs that aren't among those timed here. Atoms count as bonded within 1.22 times the sum of their covalent radii plus 0.1 Å, and hollows of different stacking aren't told apart.", "search": "The learned potential PET-MAD began 18 scans and 40 guesses with the bonds half made, and refined the lowest, which it also tried at 24 other places. Another learned potential climbed from 32 copies of the lowest tops. DFT tried 2 of the lowest paths, and a lower one may exist. Moves between sites and conformers are taken to be faster than the step. One calculator jumped between all these structures, which is the likely cause of any warning on its trajectory's energy.", "known_errors": ["Against 15 barriers of small molecules on Ru, Rh, Ir and NiAl, derived from measurements (three are those of functionals that match molecular beams, one of them RPBE), the mean absolute error was 0.41 eV (46% of the mean size) in rev-vdW-DF2, 0.50 (55%) in r²SCAN+rVV10, 0.35 (39%) in optB88-vdW and 0.16 (18%) in RPBE. On average rev-vdW-DF2 put the 7 from the gas 0.56 eV (77%) too low, the 5 splittings on the surface 0.29 eV (31%) too low and the 3 recombinations 0.28 eV (22%) too high. In rev-vdW-DF2, 29 differences between them of over 0.2 eV (0.87 on average) were 58% off, and 86% had the right sign. So rev-vdW-DF2 missed our pass mark (0.2 eV and 25%, with differences under 50% off and 85% right in sign). RPBE met it. Trends between faces are barely tested. No measured case had a halogen, a precursor or a large ligand, or was on Mo or a silicide.", "In all 26 whole reactions that were checked against tabulated enthalpies (of metal halides, carbonyls and RuO₄), all four methods put the way from the gaseous precursor to the film too far uphill, by a mean 1.6 to 1.9 eV a molecule (47% to 57% of the mean size). Their spread doesn't show this error, and how it's shared among the steps is unknown.", "A random 162 steps were searched again on PET-MAD alone, about three times as hard and from another seed. In rev-vdW-DF2 its top was over 0.1 eV lower (about 14% of a typical barrier) in 24, and that much higher in 11. Only 10 of the lower ones were converged saddles that lead to the products, and those were at most 0.5 eV lower.", "As a test of the program alone, VASP made r²SCAN+rVV10 single points on the same structures for 1099 steps of smaller fragments without spin. Its barriers differed from our DFT code's by a mean 0.004 eV (0.6% of their mean size), and by at most 0.03."], "outcome": "The top is a saddle that was converged on DFT's forces, with a negative curvature along its mode. DFT relaxations from its two sides gave the structures before and after it. Those could stop at 0.05 eV/Å, so either may be a shelf and no true minimum.", "reaction_energy_eV": {"rev-vdW-DF2": -0.4, "r²SCAN+rVV10": -0.4, "optB88-vdW": -0.41, "RPBE": -0.4, "range": "0.01 eV, 2% of their mean size (0.01 eV without RPBE)", "signs": "agree"}, "in_rev-vdW-DF2": {"apart": {"Ta(NH3)Cl*": "Ta to 2 N and 4 Ta", "TaCl*": "Ta to 2 N and 4 Ta", "NH3*": "N to 1 Ta"}, "along_the_path": {"before": {"eV_against_the_top_on_the_structures_mesh": -0.51, "parting_Ta1–N3_Å": 2.32, "bonded": "Ta to 2 N and 4 Ta"}, "top": {"eV_against_the_top_on_the_structures_mesh": 0.0, "parting_Ta1–N3_Å": 3.17, "bonded": "Ta to 2 N and 4 Ta; N to 1 Ta"}, "after": {"eV_against_the_top_on_the_structures_mesh": -1.01, "parting_Ta1–N3_Å": 5.31, "bonded": "Ta to 2 N and 4 Ta; N to 1 Ta"}}, "at_the_top": {"bonds_to_the_slab_Å": {"Ta1–N(s)": [1.97, 2.04], "Ta1–Ta(s)": [2.83, 2.87, 3.04, 3.41], "N3–Ta(s)": [2.44]}, "own_bonds_Å": {"Ta1–Cl2": 2.35, "N3–H4": 1.03, "N3–H5": 1.03, "N3–H6": 1.03}, "bader_charge_e": 0.68, "bader_charges_e": {"Ta1": 1.29, "Cl2": -0.65, "N3": -1.12, "H4": 0.38, "H5": 0.38, "H6": 0.39}, "work_function_eV": {"clean": 4.28, "with_it": 4.21}, "d_band_centre_of_the_bonded_atoms_when_clean_eV": 0.95, "largest_move_of_a_slab_atom_Å": 0.18, "wavenumbers_cm-1": "39i 41 58 103 129 145 163 173 259 343 525 585 1197 1555 1585 3250 3356 3418", "structure_Å": "Ta1 0.00 0.00 0.98; Cl2 0.04 0.26 3.31; N3 0.77 3.01 1.60; H4 1.77 2.91 1.81; H5 0.49 3.99 1.75; H6 0.25 2.47 2.31; Ta(s) -1.70 0.30 -1.27; Ta(s) 0.31 -2.39 -0.86; Ta(s) 0.28 2.90 -0.79; N(s) 0.38 0.84 -0.85; Ta(s) 2.46 0.16 -0.49; N(s) -1.21 -1.31 0.17"}}, "run_times": ["a search for a fragment's poses with the learned potential PET-MAD (102 atoms): 578 s on 16 vCPUs (Intel Xeon).", "a search for a step's saddles with the learned potential PET-MAD (102 atoms): 730 s on 16 vCPUs (Intel Xeon).", "rev-vdW-DF2 search for a saddle and its ends in our DFT code, with the learned potential PET-MAD choosing the steps, 2 runs (102 atoms): 1,000 to 5,942 s each on 16 vCPUs (AMD EPYC, Intel Xeon).", "rev-vdW-DF2 relaxation of a slab in our DFT code (96 atoms): 72 s on 16 vCPUs (AMD EPYC).", "rev-vdW-DF2 single point on a slab in our DFT code, with a search for lower electronic states, 3 runs (96 to 102 atoms): 51 to 1,045 s each on 16 vCPUs (Intel Xeon).", "r²SCAN+rVV10 single point on a slab in our DFT code, with a search for lower electronic states, 2 runs (96 to 102 atoms): 394 to 514 s each on 16 vCPUs (Intel Xeon).", "optB88-vdW single point on a slab in our DFT code, with a search for lower electronic states, 2 runs (96 to 102 atoms): 78 to 116 s each on 16 vCPUs (AMD EPYC).", "RPBE single point on a slab in our DFT code, with a search for lower electronic states, 2 runs (96 to 102 atoms): 153 to 169 s each on 16 vCPUs (Intel Xeon).", "searches for saddles and their ends with a learned potential, and not DFT (102 atoms): 10 s on one shared H100.", "rev-vdW-DF2 force constants of an adsorbate by finite differences in our DFT code (102 atoms): 2,642 s on 16 vCPUs (Intel Xeon)."]}